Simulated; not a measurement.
{"formula": "Y3Ni7B2", "space_group": "R-3m", "property": "orbital make-up of the electronic states", "method": {"name": "r²SCAN, with Löwdin's projections of the states", "program": "our DFT code", "known_error": "In our tests on 61 crystals, our DFT code and VASP agreed within 0.05 eV on a centre and 1 point on a share nine times in ten, but another choice of orbitals often changes a share by 10 to 60% of itself, and typically moves a centre by 0.1 eV, or by 0.3 for an early metal's d and 0.7 for a metal's p."}, "notes": ["Our DFT code projects the states on free atoms' orbitals, made orthogonal by Löwdin's method, and our own script averages over energy, so counts and shares are approximate.", "A shell's centre is the mean energy of the middle 80% of its filled states, over all its element's atoms, and its marks are the means around their 10% and 90% points. Its count includes its share of the bonds, so a formally empty shell has one too.", "Energies are from the Fermi level, and states are counted down to −12 eV, or −17 for Y 4d and B 2p. A shell may have gaps between its marks, so its centre is a mean and needn't be a level. Weight in a distant band can pull a mark far out, and the centre too.", "Densities of states are of both spins, and are converged to about 5%, except beside narrow peaks and in dips. Those at the Fermi level are averaged over about 0.1 eV, so beside a steep edge they take in its tail.", "The rest of the states lies in shells that aren't named, such as most elements' outer s, or in no orbital, as between the atoms. Most metals' empty p shells aren't projected on, so their neighbours' counts and shares take in part of that weight.", "The d shell of Y is wide enough to take in part of the neighbours' states, so its weight in the filled states and at the Fermi level can be too high."], "caution": "The crystal's structure or ground state is in some doubt; see the notes after the results.", "values": {"filled_shells": {"Y 4d": {"electrons_per_atom": 2.3, "centre_eV": -2.72, "lower_mark_eV": -5.6, "upper_mark_eV": -0.6}, "Ni 3d": {"electrons_per_atom": 8.8, "centre_eV": -2.39, "lower_mark_eV": -4.0, "upper_mark_eV": -1.2}, "B 2p": {"electrons_per_atom": 2.7, "centre_eV": -4.4, "lower_mark_eV": -6.5, "upper_mark_eV": -1.3}}, "states_at_the_fermi_level_per_eV_per_atom": 0.59, "mean_states_per_eV_per_atom_in_ranges_from_the_fermi_level": {"−1.5 to 0 eV": 0.77, "−0.3 to 0 eV": 0.49, "0 to 0.3 eV": 0.66, "0 to 1.5 eV": 0.67}, "shares_at_the_fermi_level_percent": {"Ni 3d": 52, "Y 4d": 25, "B 2p": 8, "the rest": 15}, "states_at_the_fermi_level_per_eV_per_atom_of_its_element": {"Y 4d": 0.58, "Ni 3d": 0.53, "B 2p": 0.29}}, "structure": {"cell": {"a": 5.063, "c": 21.292}, "sites": [["Y", "3a", 0, 0, 0], ["Y", "6c", 0, 0, 0.1447], ["Ni", "3b", 0, 0, 0.5], ["Ni", "18h", 0.1646, 0.8354, 0.4001], ["B", "6c", 0, 0, 0.3315]], "relaxed_in": "r²SCAN", "starting_structure": "a guess, made by putting other elements into a structure that a learned potential had relaxed, and scaling its cell"}, "ground_state": {"method": "r²SCAN", "program": "our DFT code", "energy_above_hull_meV_per_atom": 9, "magnetic_order": "none"}, "notes_on_the_results": {"notes": ["Within 1.5 eV of the Fermi level the density of states, per eV and atom and averaged over about 0.1 eV, is highest (2.21) at the lower end of that range. Within 1.5 eV of the Fermi level it is lowest (0.19) at −0.60 eV.", "The remaining notes are on the crystal's structure and ground state.", "The crystal lies 9 meV per atom above another structure of this formula, one from the Materials Project in space group P6_3/mmc."]}, "run_times": {"this_property": ["Our DFT code, r²SCAN single point with density of states (12 atoms, 8×8×8 k-mesh, 15×15×15 k-mesh for the density of states): 32 s on 16 vCPUs (AMD EPYC)."]}}